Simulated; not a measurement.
{"formula": "Tl2CrCl5", "space_group": "P4/mmm", "property": "magnetic ordering temperature, exchange couplings and magnons", "method": {"name": "r²SCAN+U+rVV10 (U = 1 eV on Cr) fit to collinear orders' energies, with a classical Monte Carlo", "program": "The DFT code and UppASD 6.0.2", "known_error": "On oxides and fluorides with a U it was mostly too low, and came within a quarter of the measured ordering temperature for 7 of 9 in our first test but only 1 of 11 in a second, where it gave 0.1 to 2 times the measured one, and it was far too high for a ferromagnetic iodide."}, "notes": ["The couplings are from the energies of collinear orders, with the relaxed crystal held. 14 runs were made, in cells of up to 32 atoms. The k-meshes have 12 to 36 points.", "The magnons are from linear spin-wave theory without anisotropy.", "The Curie–Weiss temperature is much rougher than an ordering temperature, and can have the wrong sign where couplings compete.", "A coupling's neighbours are the number of such pairs that an atom of its first site has, on average.", "With the same couplings, quantum spins S would have mean-field and Curie–Weiss temperatures (S + 1)/S times as large as these classical ones.", "With a U the couplings and magnons may still be too strong. Classical spins order too low, which can hide that in the temperature.", "The values leave out spin–orbit coupling.", "The remaining notes are on the crystal's structure and ground state.", "In our tests on five chlorides and bromides, the gap in r²SCAN with a U was up to 1.5 eV too narrow.", "r²SCAN+U+rVV10 can choose the wrong magnetic order, or give one to a crystal that really has none."], "values": {"neel_temperature_K": 25, "mean_field_temperature_K": 69, "curie_weiss_temperature_K": -74, "model_keeps_the_order": true, "magnon_bandwidth_meV": 12, "fastest_magnon_speed_km_per_s": 7.8, "slowest_magnon_speed_km_per_s": 2.6, "mean_spins_with_what_they_induce_μB": {"Cr": 3.0}, "chief_couplings": [{"pair": "Cr–Cr", "distance_Å": 4.69, "neighbours": 2, "spins": "opposed", "J_meV": -8.5}, {"pair": "Cr–Cr", "distance_Å": 6.89, "neighbours": 4, "spins": "opposed", "J_meV": -0.38}, {"pair": "Cr–Cr", "distance_Å": 8.33, "neighbours": 8, "spins": "parallel", "J_meV": -0.01}, {"pair": "Cr–Cr", "distance_Å": 9.38, "neighbours": 2, "spins": "parallel", "J_meV": -0.29}]}, "structure": {"cell": {"a": 6.885, "c": 4.688}, "sites": [["Tl", "2e", 0, 0.5, 0.5], ["Cr", "1a", 0, 0, 0], ["Cl", "1b", 0, 0, 0.5], ["Cl", "4j", 0.2405, 0.2405, 0]], "relaxed_in": "r²SCAN+U+rVV10 (U = 1 eV on Cr)", "starting_structure": "a calculated one, made by putting other elements into a structure from the Materials Project or the Crystallography Open Database and relaxing it with the learned potential PET-OMat"}, "ground_state": {"method": "r²SCAN+U+rVV10", "program": "dft", "energy_above_hull_meV_per_atom": 53, "magnetic_order": "antiferromagnetic"}, "notes_on_the_results": {"notes": ["They are fitted to E = −Σ J e·e over pairs of unit vectors, so a positive J favours parallel spins. There are 4 couplings, out to 9.4 Å, which take in those of longer bonds. The fit misses the energies by 0.02 meV per spin, where those energies span 19 meV per spin.", "All of one atom's couplings add up to: Cr +17.9 meV. In such a sum each counts as positive where it favours this order. In the model, parallel spins lie 19 meV per spin above this order, with the structure held.", "In the model this order is stable against every small turn, so no spiral, canting or other order lies lower."]}, "run_times": {"this_property": ["r²SCAN+U+rVV10 single point, 8 runs (16 atoms, spin-polarised): from 15 s (3×3×3 k-mesh) to 33 s (36 k-points) on 4 vCPUs (Intel Xeon), summing to 3.5 min.", "r²SCAN+U+rVV10 single point, 6 runs (32 atoms, spin-polarised): from 13 s to 21 s (both of those: 16 k-points) on 16 vCPUs (Intel Xeon), summing to 1.7 min.", "UppASD, classical Heisenberg Monte Carlo temperature scan with the model's ground state and spin waves (2 spins and 16 couplings per cell, supercells of some thousands of spins): 27 s on 16 vCPUs (Intel Xeon).", "Together these used 48 vCPU-minutes."]}}